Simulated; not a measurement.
{"formula": "Ba3Ti2O7", "space_group": "Fmm2", "property": "infrared spectrum", "method": {"name": "r²SCAN, from the harmonic vibrations at Γ and the Born charges", "program": "dft", "known_error": "In our tests of r²SCAN on 200 measured infrared and Raman lines of 41 crystals, half of the frequencies were within 1.6% and nine in ten within 7%, soft ones worst, but no intensity was compared with a measurement."}, "notes": ["By symmetry, the optical modes are 6A2, seen in Raman spectra alone; and 10A1 + 7B1 + 10B2, seen in both Raman and infrared spectra.", "The lines are at their harmonic, transverse frequencies. Stability away from Γ wasn't calculated. Only some are described one by one, mostly the strongest. Intensities are areas, averaged over directions and for a mole of the formula as it's written. A relative one has the largest as 100, and is null where symmetry forbids the line. Brackets give the direction of the field that is absorbed. Only the main shares of the kinetic energy are given. A line with no motion named may still stretch bonds.", "The remaining notes are on the crystal's structure and ground state.", "The gap in r²SCAN is typically 20 to 30% too narrow, by our tests."], "caution": "Some of these results are doubtful; see the notes after them.", "structure": {"cell": {"a": 5.697, "b": 21.234, "c": 5.714}, "sites": [["Ba", "4a", 0, 0, 0], ["Ba", "8c", 0, 0.1835, 0.0013], ["Ti", "8c", 0, 0.0949, 0.4881], ["O", "4a", 0, 0, 0.515], ["O", "8c", 0, 0.1861, 0.5145], ["O", "16e", 0.2449, 0.0945, 0.266]], "relaxed_in": "r²SCAN", "starting_structure": "a calculated one from the Materials Project"}, "values": {"infrared_active_lines": 27, "strongest_line_cm-1": 319, "its_intensity_km_per_mol": 4171, "total_intensity_km_per_mol": 16867, "highest_polar_longitudinal_frequency_cm-1": 657, "lines": [{"frequency_cm-1": 79, "symmetry": "A2", "relative_intensity": null, "raman_active": true, "kinetic_energy": "Ba 84%"}, {"frequency_cm-1": 162, "symmetry": "B1 (∥ a)", "relative_intensity": 40, "raman_active": true, "kinetic_energy": "O 60%, Ba 31%"}, {"frequency_cm-1": 166, "symmetry": "A1 (∥ c)", "relative_intensity": 21, "raman_active": true, "kinetic_energy": "O 47%, Ba 34%, Ti 20%"}, {"frequency_cm-1": 181, "symmetry": "B2 (∥ b)", "relative_intensity": 16, "raman_active": true, "kinetic_energy": "O 41%, Ba 34%, Ti 25%"}, {"frequency_cm-1": 215, "symmetry": "B1 (∥ a)", "relative_intensity": 84, "raman_active": true, "kinetic_energy": "Ti 70%, O 26%", "motion": "stretches Ti–O"}, {"frequency_cm-1": 231, "symmetry": "A1 (∥ c)", "relative_intensity": 16, "raman_active": true, "kinetic_energy": "Ti 58%, O 38%"}, {"frequency_cm-1": 255, "symmetry": "A1 (∥ c)", "relative_intensity": 35, "raman_active": true, "kinetic_energy": "O 56%, Ti 41%"}, {"frequency_cm-1": 287, "symmetry": "A1 (∥ c)", "relative_intensity": 40, "raman_active": true, "kinetic_energy": "O 77%, Ti 22%", "motion": "stretches Ti–O"}, {"frequency_cm-1": 319, "symmetry": "B2 (∥ b)", "relative_intensity": 100, "raman_active": true, "kinetic_energy": "Ti 50%, O 48%", "motion": "stretches Ti–O"}, {"frequency_cm-1": 616, "symmetry": "B2 (∥ b)", "relative_intensity": 0, "raman_active": true, "kinetic_energy": "O 99%", "motion": "stretches Ti–O"}], "all_absorbing_lines_cm-1": [79, 97, 97, 128, 138, 162, 166, 176, 181, 215, 231, 255, 256, 269, 287, 294, 308, 318, 319, 339, 459, 461, 477, 494, 515, 600, 616], "their_relative_intensities": [0, 0, 0, 1, 4, 40, 21, 0, 16, 84, 16, 35, 0, 14, 40, 6, 0, 0, 100, 0, 2, 0, 11, 0, 12, 0, 0]}, "ground_state": {"method": "r²SCAN", "program": "dft", "energy_above_hull_meV_per_atom": 5, "magnetic_order": "none"}, "notes_on_the_results": {"notes": ["The second strongest line, at 215 cm⁻¹, is 84% as strong as the strongest, so a small error could make them change places.", "The Born charges, as means over directions and each element's atoms, are 2.75 for Ba, 5.80 for Ti and −2.83 for O."]}, "run_times": {"this_property": ["r²SCAN DFPT Γ-point phonons, permittivity and Born charges with their ground state (12 atoms, 96 k-points, 192-point k-mesh for the field's response in a reduced basis): 5.5 min on 16 vCPUs (AMD EPYC)."]}}